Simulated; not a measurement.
{"formula": "Ca2In", "space_group": "Pnma", "property": "surface energy and work function", "of": {"face": "(1 0 0)", "termination": "Ca, with Ca at 1.50 Å beneath it as cut"}, "method": {"name": "r²SCAN on a slab", "program": "dft"}, "notes": ["The cut isn't flat, but goes round some atoms.", "The cut breaks 18.8 Ca–Ca (3.67 to 3.91 Å) and 18.8 Ca–In (3.27 to 4.03 Å) bonds per nm², for the two new faces together.", "The slab is bare and stoichiometric. A learned potential (PET-OMat) chose its cut and starting positions, from which r²SCAN relaxed it."], "caution": "Some of these results are doubtful; see the notes after them.", "structure": {"cell": {"a": 7.24, "b": 5.368, "c": 9.917}, "sites": [["Ca", "4c", 0.0331, 0.25, 0.2008], ["Ca", "4c", 0.1738, 0.25, 0.5665], ["In", "4c", 0.2264, 0.25, 0.8888]], "relaxed_in": "r²SCAN", "starting_structure": "a measured one from the Crystallography Open Database", "slab": {"atoms": 24, "thickness_A": 14.5, "surface_cell": {"a": 5.37, "b": 9.92, "gamma": 90.0}}}, "values": {"surface_energy_J_per_m2": null, "work_function_eV": null}, "ground_state": {"method": "r²SCAN", "program": "dft", "energy_above_hull_meV_per_atom": 0, "magnetic_order": "none"}, "notes_on_the_results": {"notes": ["More than 3.5 Å below the face, neighbouring atoms move 0.5 Å against each other as the slab relaxes, so it may no longer be a piece of this crystal. So its figures are unreliable, and none is given as a value.", "The remaining notes are on the crystal's structure and ground state.", "Learned potentials relaxed some other structures of this formula and put them higher, and DFT didn't calculate them, so one may still be lower."], "on_the_method": {"known_error": "None applies, since it gives no value."}}, "run_times": {"this_property": ["The learned potential PET-OMat, first guess at the structure, which DFT may not use (12 atoms): 9 s on 4 vCPUs (AMD EPYC).", "The learned potential PET-OMat, screening and relaxations of candidate slabs, 4 runs (at most 112 atoms): from 25 s (1 face) to 5.9 min (14 faces) on 16 vCPUs (AMD EPYC), summing to 7.8 min.", "r²SCAN relaxation in a fixed cell, 5 runs (24 atoms, cell with vacuum): from 26 s (21 k-points, 4 steps) to 64 s (28 k-points, 4 steps) on 16 vCPUs (AMD EPYC), summing to 3.6 min.", "r²SCAN single point, 8 runs: from 17 s (12 atoms, 594 k-points) to 78 s (24 atoms, 88 k-points, cell with vacuum) on 16 vCPUs (AMD EPYC), summing to 5.5 min.", "Together these used 4.5 vCPU-hours.", "These runs were for 5 cuts of its faces together."]}}